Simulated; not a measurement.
{"formula": "Li2PbCdBr6", "space_group": "R3", "property": "orbital make-up of the electronic states", "method": {"name": "r²SCAN+rVV10, with Löwdin's projections of the states", "program": "our DFT code", "known_error": "In our tests on 61 crystals, our DFT code and VASP agreed within 0.05 eV on a centre and 1 point on a share nine times in ten, but another choice of orbitals often changes a share by 10 to 60% of itself, and typically moves a centre by 0.1 eV, or by 0.3 for an early metal's d and 0.7 for a metal's p."}, "notes": ["Our DFT code projects the states on free atoms' orbitals, made orthogonal by Löwdin's method, and our own script averages over energy, so counts and shares are approximate.", "A shell's centre is the mean energy of the middle 80% of its filled states, over all its element's atoms, and its marks are the means around their 10% and 90% points. Its count includes its share of the bonds, so a formally empty shell has one too.", "In our tests against measurement (in arXiv:1505.05245 and arXiv:2007.11150), r²SCAN put the d states of Zn and Cd 1.6 to 3.2 eV too high.", "Energies are from the valence-band top, and states are counted down to −17 eV. A shell may have gaps between its marks, so its centre is a mean and needn't be a level. Weight in a distant band can pull a mark far out, and the centre too.", "The shares of the highest filled and the lowest empty state are means over any states that are degenerate with them. Those within 0.3 eV can differ, since a flatter band nearby can outweigh that state.", "These states are calculated without spin–orbit coupling, which would split Br 4p and Pb 6p.", "The remaining notes are on the crystal's structure and ground state.", "Without spin–orbit coupling, the gap in r²SCAN+rVV10 of a halide of Tl or Pb is typically about 10% too narrow.", "With spin–orbit coupling a gap in r²SCAN+rVV10 is usually too narrow, so it needn't be nearer the real one than the gap without."], "caution": "Some of these results are doubtful; see the notes after them.", "structure": {"cell": {"a": 7.019, "c": 19.165}, "sites": [["Li", "3a", 0, 0, 0], ["Li", "3a", 0, 0, 0.4967], ["Pb", "3a", 0, 0, 0.1957], ["Cd", "3a", 0, 0, 0.6908], ["Br", "9b", 0.0011, 0.3492, 0.7555], ["Br", "9b", 0.0097, 0.6204, 0.2602]], "relaxed_in": "r²SCAN+rVV10", "starting_structure": "a calculated one from the Alexandria database"}, "values": {"filled_shells": {"Pb 6s": {"electrons_per_atom": 2.0, "centre_eV": -6.3, "lower_mark_eV": -7.8, "upper_mark_eV": -0.4}, "Pb 6p": {"electrons_per_atom": 1.4, "centre_eV": null, "lower_mark_eV": null, "upper_mark_eV": -1.4}, "Cd 4d": {"electrons_per_atom": 10.0, "centre_eV": -7.43, "lower_mark_eV": -7.6, "upper_mark_eV": -7.3}, "Br 4p": {"electrons_per_atom": 5.6, "centre_eV": -1.68, "lower_mark_eV": -3.2, "upper_mark_eV": -0.6}}, "shares_within_0.3_eV_of_the_valence_band_top_percent": {"Br 4p": 85, "Pb 6s": 13, "Cd 4d": 1, "the rest": 1}, "shares_within_0.3_eV_of_the_conduction_band_bottom_percent": {"Pb 6p": 28, "Br 4p": 21, "the rest": 51}, "shares_of_the_highest_filled_state_percent": {"Br 4p": 87, "Pb 6s": 12, "the rest": 1}, "shares_of_the_lowest_empty_state_percent": {"Pb 6p": 39, "Br 4p": 17, "the rest": 45}}, "ground_state": {"method": "r²SCAN+rVV10", "program": "our DFT code", "energy_above_hull_meV_per_atom": 37, "magnetic_order": "none"}, "notes_on_the_results": {"notes": ["Part of Pb 6p lies far down, among the s bands, which pull its lower mark down to −13.9 eV, and can pull its centre too, which comes out at −3.78 eV, so neither is given as a value.", "The rest of the states lies in shells that aren't named, such as most elements' outer s, or in no orbital, as between the atoms. At the conduction-band bottom it is so large that the named shells are a poor description. Most metals' empty p shells aren't projected on, so their neighbours' counts and shares take in part of that weight."]}, "run_times": {"this_property": ["Our DFT code, r²SCAN+rVV10 single point with density of states (10 atoms, 5×5×5 k-mesh, 10×10×10 k-mesh for the density of states): 57 s on 16 vCPUs (Intel Xeon)."]}}